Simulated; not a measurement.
{"formula": "CsSbS2", "space_group": "P2_1/c", "property": "band gap under pressure", "method": {"name": "r²SCAN+rVV10, from cells of slightly less and more volume with the shape and atoms relaxed, at 0 K", "program": "dft", "known_error": "In our tests of r²SCAN on nine mostly stiff crystals without moments, the gap's dE/d ln V was on average 1.0 eV from the measured one and its dE/dP 7 meV per GPa, though a soft crystal's error per GPa can be many times that."}, "notes": ["The slopes leave out spin–orbit coupling, which can change them.", "The remaining notes are on the crystal's structure and ground state.", "The gap in r²SCAN+rVV10 is typically 20 to 30% too narrow, by our tests."], "caution": "Some of these results are doubtful; see the notes after them.", "values": {"gap_slope_with_pressure_meV_per_GPa": -26.8, "gap_slope_with_log_volume_eV": 0.5, "least_direct_gap_slope_with_log_volume_eV": 0.23, "hydrostatic_bulk_modulus_GPa": 18.5}, "structure": {"cell": {"a": 7.539, "b": 9.802, "c": 7.121, "beta": 102.32}, "sites": [["Cs", "4e", 0.1564, 0.0688, 0.2896], ["Sb", "4e", 0.4059, 0.6675, 0.3617], ["S", "4e", 0.1849, 0.7452, 0.547], ["S", "4e", 0.3174, 0.0655, 0.8019]], "relaxed_in": "r²SCAN+rVV10", "starting_structure": "a measured one from the Crystallography Open Database"}, "ground_state": {"method": "r²SCAN+rVV10", "program": "dft", "energy_above_hull_meV_per_atom": 0, "band_gap_eV": 2.15, "band_gap_with_spin_orbit_eV": 2.13, "magnetic_order": "none"}, "notes_on_the_results": {"notes": ["With 2% less and more volume (steps of 0.02 in ln V), and the shape and atoms relaxed, the pressure changes by +0.39 and −0.34 GPa, which is a bulk modulus of 18.5 GPa. Each 1% of volume changes a by 0.74%, b by 0.20% and c by −0.02%, and the angles too.", "The r²SCAN+rVV10 gap changes by −6 meV when squeezed and by +14 meV when stretched, so dE/d ln V is 0.50 eV and dE/dP is −26.8 meV per GPa. The two sides differ, so that slope is rough.", "The least direct gap changes by −3 meV when squeezed and by +7 meV when stretched, so its dE/d ln V is 0.23 eV and its dE/dP is −12.7 meV per GPa. The two sides differ, so that slope is rough.", "A slope of under 1 eV in the volume is within the method's error, so even its sign is unsure."]}, "run_times": {"this_property": ["r²SCAN+rVV10 relaxation in a fixed cell, 9 runs (16 atoms, 90 k-points): from 25 s (4 steps) to 40 s (6 steps) on 16 vCPUs (AMD EPYC), summing to 4.6 min.", "r²SCAN+rVV10 single point with band energies, 3 runs (16 atoms, 20 k-points, bands at 33 k-points): 10 to 12 s each on 16 vCPUs (AMD EPYC), summing to 33 s.", "Together these used 83 vCPU-minutes."]}}